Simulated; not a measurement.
{"formula": "Y2Ga", "space_group": "Pnma", "property": "a calculation that gave no result", "of": {"calculation": "magnetocrystalline anisotropy", "settings": {"functional": "r2SCAN", "self-consistent": false}}, "method": {"name": "magnetocrystalline anisotropy, for the crystal as relaxed in r²SCAN", "program": "dft"}, "notes": ["The remaining notes are on the crystal's structure and ground state.", "r²SCAN can give a metal moments that are too large, or that the real one lacks, and can choose the wrong order."], "caution": "The crystal's structure or ground state is in some doubt; see the notes after the results.", "structure": {"cell": {"a": 7.805, "b": 4.494, "c": 9.147}, "sites": [["Y", "4c", 0.0315, 0.25, 0.1645], ["Y", "4c", 0.1402, 0.25, 0.5712], ["Ga", "4c", 0.2527, 0.25, 0.8766]], "relaxed_in": "r²SCAN", "starting_structure": "a calculated one from the Open Quantum Materials Database"}, "ground_state": {"method": "r²SCAN", "program": "dft", "energy_above_hull_meV_per_atom": 31, "magnetic_order": "ferromagnetic"}, "notes_on_the_results": {"notes": ["The anisotropy is not settled, since the spins' response to spin–orbit coupling could not be solved.", "The remaining notes are on the crystal's structure and ground state.", "The crystal's relaxation moved far from the starting structure."]}, "run_times": {"this_calculation": ["r²SCAN single point with force-theorem magnetic anisotropy, stopped by an error (12 atoms, 162 k-points, spin-polarised): 53 s on 16 vCPUs (AMD EPYC)."]}}